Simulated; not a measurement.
{"formula": "Mn2Pt5Ge", "space_group": "Pbam", "property": "magnetic ground state among collinear orders", "method": {"name": "r²SCAN", "program": "dft", "known_error": "On metals of V to Ni other than oxides and halides in our tests, it told rightly whether a magnet has a net moment or is an antiferromagnet in 82 of 96, made strong magnets' net moments 14% too large on average, and gave moments to 13 of 22 that have no magnetic order. Its competing phases and elements may have used any of our builds. Put on one zero, their energies agreed within 0.13 meV per atom in nine of ten, but about one magnetic run in fifty ended in another state."}, "notes": ["The moments are spins alone, and a site's is that within a sphere whose radius is about 0.4 of its atom's shortest bond.", "A label such as Pt2 counts that element's sites, in the structure's order.", "The values with spin–orbit coupling rest on a further run, with no atom moved and the spins started along c. All the others leave it out.", "Plain r²SCAN's moments in the antiferromagnetic metals that we tested were about right where the measured ones are large, but 1 to 2 μB too high where those are about 2 μB or less. Plain r²SCAN also gives moments, small or large, to many metals that have no magnetic order."], "caution": "Some of these results are doubtful; see the notes after them.", "values": {"magnetic_order": "antiferromagnetic", "kind_of_order_is_decided_in_this_method": true, "net_moment_μB_per_formula_unit": 0.0, "site_moments_μB": {"Mn": [4.15, -4.15], "Pt2": [0.1, -0.1]}, "with_spin_orbit": {"sizes_of_spin_moments_μB": {"Mn": 4.13}}, "without_it_on_the_same_k_points": {"sizes_of_spin_moments_μB": {"Mn": 4.15}}, "list_of_orders": [{"order": "the ground state's order (spins opposed in none of the Mn–Mn pairs at 3.64 Å, none at 3.66 Å and all at 4.04 Å)", "energy_meV_per_magnetic_atom": -38}, {"order": "spins opposed in half of the Mn–Mn pairs at 3.64 Å, all at 3.66 Å and none at 4.04 Å", "energy_meV_per_magnetic_atom": -36}, {"order": "spins opposed in half of the Mn–Mn pairs at 3.64 Å, none at 3.66 Å and all at 4.04 Å", "energy_meV_per_magnetic_atom": -32}, {"order": "spins opposed in all of the Mn–Mn pairs at 3.64 Å, all at 3.66 Å and none at 4.04 Å", "energy_meV_per_magnetic_atom": -27}, {"order": "parallel spins", "energy_meV_per_magnetic_atom": 0}]}, "structure": {"cell": {"a": 5.523, "b": 10.799, "c": 4.011}, "sites": [["Mn", "4g", 0.1896, 0.1399, 0], ["Pt", "2b", 0, 0, 0.5], ["Pt", "4g", 0.2004, 0.3924, 0], ["Pt", "4h", 0.0533, 0.7417, 0.5], ["Ge", "2d", 0, 0.5, 0.5]], "relaxed_in": "r²SCAN", "starting_structure": "a calculated one from the Alexandria database"}, "ground_state": {"method": "r²SCAN", "program": "dft", "energy_above_hull_meV_per_atom": 0}, "notes_on_the_results": {"notes": ["By their coarse meshes of k-points, the list's energies can be several meV off.", "Spins are parallel out to 3.68 Å, and opposed in all of the Mn–Mn pairs at 4.01 Å and in none at 4.57 Å. The spins form alternating (001) layers, 4.0 Å apart.", "This is the lowest state found from 13 collinear starts. The list's distances and energies, per Mn, are from rougher runs with fewer k-points, on the structure relaxed from parallel spins. With the two compared states relaxed and with the full k-points, this state lies 43 meV per Mn below parallel spins. The list leaves out further states, from −27 up."]}}